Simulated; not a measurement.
{"formula": "Mo3Cr3C", "space_group": "Fd-3m", "property": "relaxed structure and formation energy", "method": {"name": "r²SCAN", "program": "dft", "known_error": "On magnetic metals in our tests, it missed measured formation enthalpies by 0.08 eV per atom and volumes by 2% on average. Its competing phases and elements may have used any of our builds. Put on one zero, their energies agreed within 0.13 meV per atom in nine of ten, but about one magnetic run in fifty ended in another state."}, "notes": ["A learned potential took the relaxation's first steps, and DFT finished it. No distortion of lower symmetry was looked for, except any that an order of spins or orbitals brings, so the crystal may be unstable against one.", "The hull is built from a list of measured and predicted phases of these elements, in the same method. Most of those were relaxed by a learned potential and then loosely by DFT, which in a few left the potential's cell as it was.", "In our tests the cohesive energies of 22 transition metals missed by 0.4 eV per atom on average, and a compound carries its elements' errors in proportion.", "The states at the Fermi level are averaged over about 0.1 eV.", "A label such as Cr1 counts that element's sites, in the structure's order.", "The formation energy is relative to bcc Mo, antiferromagnetic bcc Cr and graphite.", "Our list of phases has no other structure of this formula, so none was compared.", "r²SCAN puts the magnetic metals Cr, Fe and Co too low in energy beside many of their compounds, so one that has been made can seem unstable, most of all where that element is among its competing phases. In our tests, the formation energies of CoSb, Co₂P, Zr₂Co, HfCo₂, FeGe, FeSi and Cr₃Si lay about 0.1 to 0.2 eV per atom above measured ones, but those of Pt's alloys with Cr or Fe (CrPt₃, FePt, FePt₃ and Fe₃Pt) lay about as far below.", "r²SCAN can give a metal moments that are too large, or that the real one lacks, and can choose the wrong order."], "structure": {"origin_choice": 2, "cell": {"a": 11.224}, "sites": [["Mo", "48f", 0.432, 0.125, 0.125], ["Cr", "16c", 0, 0, 0], ["Cr", "32e", 0.2074, 0.2074, 0.2074], ["C", "16d", 0.5, 0.5, 0.5]], "relaxed_in": "r²SCAN", "before_relaxation": {"source": "a calculated one from the Alexandria database", "space_group": "Fd-3m", "origin_choice": 2, "cell": {"a": 11.239}, "sites": [["Mo", "48f", 0.4324, 0.125, 0.125], ["Cr", "16c", 0, 0, 0], ["Cr", "32e", 0.2055, 0.2055, 0.2055], ["C", "16d", 0.5, 0.5, 0.5]]}}, "values": {"formation_energy_eV_per_atom": 0.091, "energy_above_hull_meV_per_atom": 148, "cohesive_energy_eV_per_atom": 4.9, "band_gap_eV": 0.0, "states_at_fermi_level_per_eV_per_atom": 0.81, "unenhanced_sommerfeld_coefficient_mJ_per_K2_per_mol_of_atoms": 1.91, "density_g_per_cm3": 8.57, "volume_Å3_per_atom": 12.62, "magnetic_order": "ferrimagnetic", "kind_of_order_is_decided_in_this_method": true, "net_moment_μB_per_formula_unit": 0.94, "dimensions_of_bonding": 3, "is_polar": false, "nearest_neighbours_Å": {"Mo–C": 2.13, "Cr–Cr": 2.42}, "neighbours": {"Mo": "2 C at 2.13 Å (138° apart), 6 Cr (2 at 2.67, 2 at 2.84 and 2 at 2.85 Å) and 8 Mo (4 at 2.95 and 4 at 3.06 Å)", "Cr1": "6 Cr at 2.42 Å and 6 Mo at 2.85 Å [icosahedron]", "Cr2": "6 Cr (3 at 2.42 and 3 at 2.62 Å) and 6 Mo (3 at 2.67 and 3 at 2.84 Å) [icosahedron]", "C": "6 Mo at 2.13 Å [CMo₆ octahedron]"}, "lowest_mixture_of_other_formulas": [{"formula": "Mo2C", "space_group": "Pbcn", "share_of_atoms": 0.429, "formation_energy_eV_per_atom": -0.132, "structure_is_from": "the Materials Project"}, {"formula": "Cr", "share_of_atoms": 0.429}, {"formula": "Mo", "share_of_atoms": 0.143}], "energy_above_that_mixture_meV_per_atom": 148}, "notes_on_the_results": {"notes": ["The relaxed crystal is itself among the listed phases, one built by analogy with a form of Mo₃Mn₃C."]}, "run_times": {"relaxation_and_ground_state": ["The learned potential PET-OMat, first guess at the structure, which DFT may not use (28 atoms): 10 s on 4 vCPUs (Intel Xeon).", "r²SCAN single point, 15 runs (28 atoms, spin-polarised): from 47 s to 35 min (both of those: 5×5×5 k-mesh, light settings) on 4 vCPUs, summing to 2.4 h.", "r²SCAN single point, 4 runs (28 atoms, 5×5×5 k-mesh, spin-polarised, light settings): 2.8 to 6.9 min each on 16 vCPUs (AMD EPYC), summing to 23 min.", "r²SCAN single point, 6 runs (spin-polarised, light settings): from 16 s (56 atoms, 64 k-points) to 2.1 min (28 atoms, 5×5×5 k-mesh) on one H100 GPU, summing to 5.5 min.", "r²SCAN single point, 3 runs (28 atoms, 5×5×5 k-mesh, spin-polarised, light settings): 4.8 to 10 min each on 32 vCPUs (AMD EPYC), summing to 25 min.", "r²SCAN relaxation, 3 runs (28 atoms, 5×5×5 k-mesh): from 25 s (5 steps) to 2.7 min (spin-polarised, 8 steps) on 4 vCPUs, summing to 4.1 min.", "r²SCAN single point, 11 runs (28 atoms): from 14 s (5×5×5 k-mesh, light settings) to 97 s (5×5×5 k-mesh, spin-polarised, light settings) on 4 vCPUs, summing to 8.4 min.", "r²SCAN single point, with its SCF unconverged (28 atoms, 5×5×5 k-mesh, spin-polarised, light settings): 94 min on 4 vCPUs (AMD EPYC).", "r²SCAN relaxation, 2 runs (56 atoms, 64 k-points, spin-polarised): 20 min (5 steps) and 21 min (6 steps) on 16 vCPUs.", "r²SCAN relaxation (56 atoms, 64 k-points, spin-polarised, 6 steps): 4.1 min on one H100 GPU.", "r²SCAN relaxation (28 atoms, 5×5×5 k-mesh, spin-polarised, 7 steps): 14 min on 4 vCPUs (Intel Xeon Platinum 8488C).", "r²SCAN single point with band energies (28 atoms, 7×7×7 k-mesh, bands at 47 k-points, spin-polarised): 68 s on 4 vCPUs (AMD EPYC 9R45).", "Together these used 48 vCPU-hours and 9.6 min of an H100."]}}